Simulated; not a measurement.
{"formula": "Na2Y2NpSe6", "space_group": "C2/m", "property": "electric field gradients and quadrupole couplings", "method": {"name": "r²SCAN+rVV10", "program": "dft", "known_error": "In our tests on 74 crystals, none a known magnet or with a U, 83 quadrupole couplings lay typically 10% from the measured ones, but small ones can be far off, and in four salts with nearly degenerate d orbitals Fe's Mössbauer splittings were mostly 1.6 to 3 times too large."}, "notes": ["The gradients are for atoms at rest. Vzz is the tensor's principal value of largest size. A coupling is the size of eQVzz/h, for the isotope's tabulated quadrupole moment Q (Stone, IAEA, INDC(NDS)-0833, 2021). A site's number counts its element's sites in the structure's order.", "Spin–orbit coupling is left out, which can move the gradients at and beside Np. In our tests it moved some heavy elements' by next to nothing, and Bi's in Bi₂Se₃ by over half.", "The gradients are those of the magnetic state, whose order, uneven filling of the orbitals or slight distortion can give a site a gradient or an asymmetry that the structure's symmetry forbids. Where it makes a site's atoms differ, the largest is given. An NQR line leaves out the hyperfine field of that order, which would split it.", "The remaining notes are on the crystal's structure and ground state.", "A partly filled 5f shell has several states in r²SCAN, and a calculation can end in one that is up to 0.1 eV per atom above the lowest, with another gap and another ranking of the magnetic orders.", "The ground state's moments on neptunium are the spins alone, without the orbital moments that spin–orbit coupling brings. The real moments on neptunium, and their order, may be quite different, or they may vanish.", "r²SCAN puts the filled 5f levels of neptunium too high and the empty ones too low, so the real gap may be much wider than r²SCAN's.", "With spin–orbit coupling a gap in r²SCAN+rVV10 is usually too narrow, so it needn't be nearer the real one than the gap without.", "r²SCAN+rVV10 can choose the wrong magnetic order, or give one to a crystal that really has none."], "caution": "The crystal's structure or ground state is in some doubt; see the notes after the results.", "structure": {"cell": {"a": 7.133, "b": 12.327, "c": 7.25, "beta": 109.17}, "sites": [["Na", "4g", 0, 0.1684, 0], ["Y", "4h", 0, 0.3339, 0.5], ["Np", "2c", 0, 0, 0.5], ["Se", "4i", 0.2511, 0, 0.2694], ["Se", "8j", 0.2414, 0.1654, 0.7308]], "relaxed_in": "r²SCAN+rVV10", "starting_structure": "a calculated one from the Alexandria database"}, "values": {"sites": {"Na": {"Vzz_1e21_V_per_m2": -0.089, "asymmetry": 0.1, "Vzz_axis": "along c", "isotope": "23Na", "quadrupole_coupling_size_MHz": 0.223, "highest_NQR_line_MHz": 0.112}, "Y": {"Vzz_1e21_V_per_m2": 1.45, "asymmetry": 0.33}, "Np": {"Vzz_1e21_V_per_m2": null}, "Se1": {"Vzz_1e21_V_per_m2": -1.44, "asymmetry": 0.53}, "Se2": {"Vzz_1e21_V_per_m2": -1.54, "asymmetry": 0.37}}}, "ground_state": {"method": "r²SCAN+rVV10", "program": "dft", "energy_above_hull_meV_per_atom": 35, "magnetic_order": "antiferromagnetic"}, "notes_on_the_results": {"notes": ["In 10²¹ V/m², Vzz comes out as +9.04 (asymmetry 0.53) at Np. That isn't given as a value, since the f shell may be partly filled, and this calculation can't be relied on for which of its orbitals are filled.", "The remaining notes are on the crystal's structure and ground state.", "The spins lie 7.1 Å or more apart and hardly couple, so they would be paramagnetic at all but the lowest temperatures.", "The ground state's band edges weren't searched for again with spin–orbit coupling, so its gap with that may be too wide."]}, "run_times": {"this_property": ["r²SCAN+rVV10 single point with electric field gradients (22 atoms, 80 k-points, spin-polarised): 3.4 min on 16 vCPUs (Intel Xeon)."]}}